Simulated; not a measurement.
{"formula": "NaPt2Se3", "space_group": "P6_3mc", "property": "refractive index and optical absorption", "method": {"name": "r²SCAN by independent particles, moved to HSE06's gap, without excitons, local fields, phonons or spin–orbit coupling", "program": "dft", "known_error": "In our tests on 54 crystals with direct gaps over 1.2 eV, it missed the refractive index measured below the gap by 3% on average, while Abbe numbers were about a quarter too high, and absorption near the edge was often only half the measured."}, "notes": ["If p, d or f levels of Pt form a band edge, spin–orbit coupling mixes them, which can brighten a weak or forbidden transition, though not one that parity forbids.", "The onsets share the error of HSE06's gap. In our tests on nine compounds of Pd, Pt or Ir without moments, none an oxide, fluoride or chloride, HSE06 missed the measured gap by 0.3 eV on average, either way.", "The remaining notes are on the crystal's structure and ground state.", "The gap in r²SCAN is typically 20 to 30% too narrow, by our tests.", "With spin–orbit coupling a gap in r²SCAN is usually too narrow, so it needn't be nearer the real one than the gap without."], "caution": "Some of these results are doubtful; see the notes after them.", "structure": {"cell": {"a": 7.418, "c": 11.555}, "sites": [["Na", "2a", 0, 0, 0], ["Na", "2b", "1/3", "2/3", 0.1216], ["Pt", "2b", "1/3", "2/3", 0.8066], ["Pt", "6c", 0.1659, 0.8341, 0.314], ["Se", "6c", 0.16, 0.84, 0.7034], ["Se", "6c", 0.4988, 0.5012, 0.4194]], "relaxed_in": "r²SCAN", "starting_structure": "a calculated one from the Materials Project"}, "values": {"refractive_index_at_long_wavelengths": 3.23, "electronic_permittivity": 10.5, "refractive_index_at_589_nm": 3.81, "refractive_index_at_589_nm_by_polarisation": {"across c": 4.28, "along c": 2.63}, "birefringence_at_long_wavelengths": 0.739, "birefringence_at_589_nm": 1.648, "abbe_number": null, "onset_of_direct_absorption_at_1_per_μm_eV": 1.8, "onset_above_band_gap_eV": 0.12, "onset_of_direct_absorption_at_10_per_μm_eV": 1.94, "direct_absorption_at_589_nm_per_μm": 30, "efficiency_of_an_ideal_solar_cell_0.5_μm_thick_by_direct_absorption_percent": 25.8}, "ground_state": {"method": "r²SCAN", "program": "dft", "energy_above_hull_meV_per_atom": 0, "magnetic_order": "none"}, "notes_on_the_results": {"notes": ["Every transition is moved up by 0.50 eV, which makes the least direct gap 1.70 eV, as in HSE06. That is also its band gap, to within 0.02 eV.", "The transition across r²SCAN's least direct gap, at M, is weak: its Kane energy 2|p|²/m is 0.12 eV, as a mean over polarisations (0.17 across c and 0.00 along c). The first transition at that point whose mean Kane energy is 1 eV or more lies 0.29 eV higher.", "The polarisations' onsets lie close together: their spread, from where one reaches 1 per μm to where all do, is 0.02 eV.", "Up to 9 eV, the mean ε₂, smoothed by 0.1 eV, has peaks of 11 at 2.1 eV, 14 at 3.0 eV and 8.1 at 6.7 eV.", "Light of 589 nm lies above the direct gap, so the index there is the real part of a complex one, which we haven't tested and which can change fast with the wavelength. The mean index doesn't rise from 656 nm to 486, where it is 4.56 and 3.80, so it has no Abbe number.", "Sunlight (AM1.5G) offers 23.0 mA/cm² above the band gap of 1.68 eV, of which a film 500 nm thick on a mirror, with no reflection at its front, absorbs 20.3. With only the radiative loss of a perfect absorber with that gap, a film's efficiency would be 25.8%.", "Spin–orbit coupling, which is left out, narrows the least direct gap by 0.13 eV, and may move the onsets by as much.", "The remaining notes are on the crystal's structure and ground state.", "The ground state's band edges weren't searched for again with spin–orbit coupling, so its gap with that may be too wide."]}, "run_times": {"this_property": ["HSE06 single point with band energies (24 atoms, 48 k-points, bands at 4 k-points): 80 s on 32 vCPUs (AMD EPYC).", "r²SCAN single point with independent-particle optics (24 atoms, 48 k-points, 328 bands, k·p interpolation between the k-points): 3.1 min on 4 vCPUs (Intel Xeon).", "r²SCAN single point with independent-particle optics (24 atoms, 48 k-points, 1 k-point for the optics, 75 empty bands): 75 s on 4 vCPUs (AMD EPYC).", "Together these used 60 vCPU-minutes."]}}